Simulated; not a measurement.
{"formula": "C8H20N14Ni", "space_group": "P-1", "property": "Bader charges", "method": {"name": "r²SCAN+rVV10, with Bader's analysis of the density", "program": "our DFT code", "known_error": "In our tests on over 100 crystals, our DFT code's and VASP's mean charges of an element differed by 0.01 e in the median, and by about 0.3 e at most, in perchlorates, where our DFT code's match a calculation with all the electrons."}, "notes": ["Sites are numbered by element in the order of the structure's list, and are given only where an element's atoms differ by 0.05 e or more.", "A Bader charge is not an oxidation state: in a salt it's usually smaller, and in an alloy it also counts how the atoms share the space.", "Our own script averages the atoms' charges, and gives any maximum of the density on a bond between two like atoms of a non-metal or metalloid to those atoms.", "The remaining notes are on the crystal's structure and ground state.", "Without a U, the gap in r²SCAN+rVV10 of a compound with moments on an open d shell can be several times too narrow.", "r²SCAN+rVV10 can choose the wrong magnetic order, or give one to a crystal that really has none."], "caution": "The crystal's structure or ground state is in some doubt; see the notes after the results.", "values": {"mean_charges_e": {"Ni": 1.2, "C": 0.54, "N": -0.64, "H": 0.17}, "charges_of_unlike_sites_e": {"C1": 0.02, "C2": 0.33, "C3": 0.34, "C4": 1.45, "N1": -0.15, "N2": -0.22, "N3": -1.12, "N4": -1.1, "N5": -0.67, "N6": -0.67, "N7": -0.55, "H1": 0.03, "H2": 0.04, "H3": 0.41, "H4": 0.0, "H5": 0.01, "H6": 0.03, "H7": 0.4, "H8": 0.01, "H9": 0.41, "H10": 0.39}, "mean_basin_volumes_Å3": {"Ni": 9.3, "C": 7.2, "N": 12.5, "H": 5.0}}, "structure": {"cell": {"a": 6.69, "b": 8.062, "c": 8.139, "alpha": 114.18, "beta": 113.6, "gamma": 97.9}, "sites": [["Ni", "1a", 0, 0, 0], ["C", "2i", 0.0583, 0.2373, 0.4855], ["C", "2i", 0.1917, 0.8943, 0.6857], ["C", "2i", 0.1784, 0.3663, 0.4339], ["C", "2i", 0.3478, 0.6306, 0.0959], ["N", "2i", 0.1694, 0.7845, 0.2272], ["N", "2i", 0.1802, 0.8309, 0.0902], ["N", "2i", 0.2003, 0.0525, 0.8673], ["N", "2i", 0.2505, 0.2582, 0.2847], ["N", "2i", 0.2734, 0.6578, 0.2328], ["N", "2i", 0.2921, 0.7374, 0.006], ["N", "2i", 0.4617, 0.5013, 0.06], ["H", "2i", 0.0561, 0.3303, 0.6266], ["H", "2i", 0.0599, 0.4279, 0.3626], ["H", "2i", 0.1328, 0.1423, 0.8216], ["H", "2i", 0.1608, 0.1495, 0.5224], ["H", "2i", 0.2808, 0.9542, 0.6239], ["H", "2i", 0.2843, 0.8088, 0.7386], ["H", "2i", 0.3117, 0.3507, 0.2456], ["H", "2i", 0.3297, 0.4872, 0.5786], ["H", "2i", 0.3717, 0.1349, 0.9773], ["H", "2i", 0.3886, 0.2261, 0.3602]], "relaxed_in": "r²SCAN+rVV10", "starting_structure": "a measured one from the Crystallography Open Database"}, "ground_state": {"method": "r²SCAN+rVV10", "program": "our DFT code", "energy_above_hull_meV_per_atom": 190, "magnetic_order": "ferromagnetic", "kind_of_order_is_decided_in_this_method": false}, "notes_on_the_results": {"notes": ["The remaining notes are on the crystal's structure and ground state.", "Its volume ends 7% smaller than in the measured structure from which it began. The calculation leaves out thermal and zero-point expansion.", "The magnetic order is undecided, since the lowest states are too close to rank with confidence.", "The gap depends on the order: in r²SCAN+rVV10 and on the same k-points, another state, with opposed spins and no net moment, has a gap that is 0.08 eV wider."]}, "run_times": {"this_property": ["Our DFT code, r²SCAN+rVV10 single point with Bader charges (43 atoms, 160 k-points, spin-polarised): 99 s on 16 vCPUs (AMD EPYC)."]}}